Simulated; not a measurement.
{"formula": "Na2(NH3)8P3H3", "space_group": "P2_1/m", "property": "orbital make-up of the electronic states", "method": {"name": "r²SCAN+rVV10, with Löwdin's projections of the states", "program": "our DFT code", "known_error": "In our tests on 61 crystals, our DFT code and VASP agreed within 0.05 eV on a centre and 1 point on a share nine times in ten, but another choice of orbitals often changes a share by 10 to 60% of itself, and typically moves a centre by 0.1 eV, or by 0.3 for an early metal's d and 0.7 for a metal's p."}, "notes": ["Our DFT code projects the states on free atoms' orbitals, made orthogonal by Löwdin's method, and our own script averages over energy, so counts and shares are approximate.", "A shell's centre is the mean energy of the middle 80% of its filled states, over all its element's atoms, and its marks are the means around their 10% and 90% points. Its count includes its share of the bonds, so a formally empty shell has one too.", "What a shell has below the lowest energy that is counted, as in the 2s bands of N, O and F, is left out, so its count can be short.", "Energies are from the valence-band top, and states are counted down to −12 eV. A shell may have gaps between its marks, so its centre is a mean and needn't be a level. Weight in a distant band can pull a mark far out, and the centre too.", "The shares of the highest filled and the lowest empty state are means over any states that are degenerate with them. Those within 0.3 eV can differ, since a flatter band nearby can outweigh that state.", "The remaining notes are on the crystal's structure and ground state.", "In a crystal of molecules, the gap in r²SCAN+rVV10 was typically 35 to 45% narrower than by G₀W₀ in our tests."], "caution": "Some of these results are doubtful; see the notes after them.", "structure": {"cell": {"a": 7.223, "b": 10.07, "c": 10.408, "beta": 95.47}, "sites": [["Na", "2e", 0.1253, 0.25, 0.0024], ["Na", "2e", 0.1637, 0.25, 0.5483], ["P", "2e", 0.4853, 0.25, 0.2583], ["P", "4f", 0.333, 0.0668, 0.2026], ["N", "2e", 0.4221, 0.25, 0.7208], ["N", "2e", 0.783, 0.25, 0.9943], ["N", "2e", 0.8674, 0.25, 0.6548], ["N", "2e", 0.9847, 0.25, 0.3328], ["N", "4f", 0.1458, 0.0611, 0.8501], ["N", "4f", 0.2393, 0.0095, 0.5358], ["H", "2e", 0.3526, 0.25, 0.8012], ["H", "2e", 0.4537, 0.25, 0.3915], ["H", "2e", 0.7248, 0.25, 0.0799], ["H", "2e", 0.7625, 0.25, 0.5823], ["H", "2e", 0.844, 0.25, 0.3084], ["H", "4f", 0.0353, 0.0019, 0.8655], ["H", "4f", 0.035, 0.1704, 0.2862], ["H", "4f", 0.1577, 0.6693, 0.2902], ["H", "4f", 0.1385, 0.0747, 0.7529], ["H", "4f", 0.1469, 0.5665, 0.5373], ["H", "4f", 0.263, 0.0066, 0.8725], ["H", "4f", 0.2715, 0.6697, 0.0554], ["H", "4f", 0.2907, 0.0052, 0.4477], ["H", "4f", 0.3476, 0.513, 0.6026], ["H", "4f", 0.4441, 0.0378, 0.0995], ["H", "4f", 0.5054, 0.1679, 0.7281]], "relaxed_in": "r²SCAN+rVV10", "starting_structure": "a measured one from the Crystallography Open Database"}, "values": {"filled_shells": {"P 3p": {"electrons_per_atom": 3.7, "centre_eV": -2.44, "lower_mark_eV": -6.0, "upper_mark_eV": -0.1}, "N 2p": {"electrons_per_atom": 4.4, "centre_eV": -5.9, "lower_mark_eV": -8.1, "upper_mark_eV": -2.8}, "H 1s": {"electrons_per_atom": 0.5, "centre_eV": -7.45, "lower_mark_eV": -8.6, "upper_mark_eV": -4.3}}, "shares_within_0.3_eV_of_the_valence_band_top_percent": {"P 3p": 85, "N 2p": 5, "H 1s": 3, "the rest": 7}, "shares_within_0.3_eV_of_the_conduction_band_bottom_percent": {"P 3p": 28, "H 1s": 27, "N 2p": 4, "the rest": 40}, "shares_of_the_highest_filled_state_percent": {"P 3p": 91, "N 2p": 5, "H 1s": 2, "the rest": 2}, "shares_of_the_lowest_empty_state_percent": {"H 1s": 28, "P 3p": 23, "N 2p": 4, "the rest": 45}}, "ground_state": {"method": "r²SCAN+rVV10", "program": "our DFT code", "energy_above_hull_meV_per_atom": 0, "magnetic_order": "none"}, "notes_on_the_results": {"notes": ["The rest of the states lies in shells that aren't named, such as most elements' outer s, or in no orbital, as between the atoms. At the conduction-band bottom it is so large that the named shells are a poor description. Most metals' empty p shells aren't projected on, so their neighbours' counts and shares take in part of that weight.", "The remaining notes are on the crystal's structure and ground state.", "Its volume ends 7% smaller than in the measured structure from which it began. The calculation leaves out thermal and zero-point expansion."]}, "run_times": {"this_property": ["Our DFT code, r²SCAN+rVV10 single point with density of states (80 atoms, 36 k-points, 288-point k-mesh for the density of states): 3.1 min on 16 vCPUs (Intel Xeon)."]}}